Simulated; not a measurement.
{"formula": "C28H24CoN18", "space_group": "P-1", "property": "electric field gradients and quadrupole couplings", "method": {"name": "r²SCAN+rVV10", "program": "dft", "known_error": "In our tests on 74 crystals, none a known magnet or with a U, 83 quadrupole couplings lay typically 10% from the measured ones, but small ones can be far off, and in four salts with nearly degenerate d orbitals Fe's Mössbauer splittings were mostly 1.6 to 3 times too large."}, "notes": ["The gradients are for atoms at rest. Vzz is the tensor's principal value of largest size. A coupling is the size of eQVzz/h, for the isotope's tabulated quadrupole moment Q (Stone, IAEA, INDC(NDS)-0833, 2021). A site's number counts its element's sites in the structure's order.", "The gradients are those of the magnetic state, whose order, uneven filling of the orbitals or slight distortion can give a site a gradient or an asymmetry that the structure's symmetry forbids. Where it makes a site's atoms differ, the largest is given. An NQR line leaves out the hyperfine field of that order, which would split it.", "Our tests had no ²H, and no ¹⁴N in a molecule. Where water or a CH₃, NH₃ or NH₄ group turns, a measured coupling is an average, and can be far smaller.", "The remaining notes are on the crystal's structure and ground state.", "Without a U, the gap in r²SCAN+rVV10 of a compound with moments on an open d shell can be several times too narrow.", "r²SCAN+rVV10 can choose the wrong magnetic order, or give one to a crystal that really has none."], "caution": "Some of these results are doubtful; see the notes after them.", "structure": {"cell": {"a": 8.157, "b": 9.213, "c": 9.44, "alpha": 93.86, "beta": 94.48, "gamma": 98.01}, "sites": [["Co", "1a", 0, 0, 0], ["C", "2i", 0.0797, 0.9966, 0.334], ["C", "2i", 0.1631, 0.342, 0.0188], ["C", "2i", 0.1441, 0.3984, 0.4108], ["C", "2i", 0.1879, 0.3526, 0.544], ["C", "2i", 0.2047, 0.5392, 0.3774], ["C", "2i", 0.23, 0.8705, 0.2199], ["C", "2i", 0.2313, 0.7976, 0.8465], ["C", "2i", 0.2896, 0.4496, 0.6435], ["C", "2i", 0.31, 0.6362, 0.4753], ["C", "2i", 0.3364, 0.0215, 0.8545], ["C", "2i", 0.3405, 0.5602, 0.0513], ["C", "2i", 0.351, 0.5914, 0.6108], ["C", "2i", 0.3854, 0.7833, 0.4296], ["C", "2i", 0.4588, 0.692, 0.7243], ["N", "2i", 0.1122, 0.218, 0.0271], ["N", "2i", 0.113, 0.9554, 0.1997], ["N", "2i", 0.1688, 0.9418, 0.4346], ["N", "2i", 0.2018, 0.48, 0.0029], ["N", "2i", 0.2044, 0.9309, 0.8937], ["N", "2i", 0.2639, 0.8614, 0.359], ["N", "2i", 0.3727, 0.809, 0.7828], ["N", "2i", 0.4414, 0.9517, 0.7867], ["N", "2i", 0.4571, 0.6476, 0.0888], ["H", "2i", 0.0137, 0.9358, 0.6414], ["H", "2i", 0.0637, 0.3245, 0.3323], ["H", "2i", 0.1423, 0.2424, 0.5707], ["H", "2i", 0.1546, 0.6947, 0.8588], ["H", "2i", 0.1689, 0.5743, 0.2735], ["H", "2i", 0.2936, 0.8175, 0.1399], ["H", "2i", 0.3242, 0.4153, 0.748], ["H", "2i", 0.3563, 0.1393, 0.8774], ["H", "2i", 0.448, 0.8566, 0.5187], ["H", "2i", 0.4287, 0.2517, 0.3142], ["H", "2i", 0.4757, 0.7664, 0.3527], ["H", "2i", 0.4961, 0.6294, 0.8123]], "relaxed_in": "r²SCAN+rVV10", "starting_structure": "a measured one from the Crystallography Open Database"}, "values": {"sites": {"Co": {"Vzz_1e21_V_per_m2": 11.5, "asymmetry": 0.54, "Vzz_axis": "at 50° to its shortest bond (to N)", "isotope": "59Co", "quadrupole_coupling_size_MHz": 117, "highest_NQR_line_MHz": 24.4}, "C1": {"Vzz_1e21_V_per_m2": -2.27, "asymmetry": 0.51}, "C2": {"Vzz_1e21_V_per_m2": -2.7, "asymmetry": 0.08}, "C3": {"Vzz_1e21_V_per_m2": 3.04, "asymmetry": 0.16}, "C4": {"Vzz_1e21_V_per_m2": 3.06, "asymmetry": 0.11}, "C5": {"Vzz_1e21_V_per_m2": 2.82, "asymmetry": 0.13}, "C6": {"Vzz_1e21_V_per_m2": -2.51, "asymmetry": 0.38}, "C7": {"Vzz_1e21_V_per_m2": -2.11, "asymmetry": 0.22}, "C8": {"Vzz_1e21_V_per_m2": 3.18, "asymmetry": 0.14}, "C9": {"Vzz_1e21_V_per_m2": 2.33, "asymmetry": 0.64}, "C10": {"Vzz_1e21_V_per_m2": -2.49, "asymmetry": 0.46}, "C11": {"Vzz_1e21_V_per_m2": -2.68, "asymmetry": 0.14}, "C12": {"Vzz_1e21_V_per_m2": 2.13, "asymmetry": 0.75}, "C13": {"Vzz_1e21_V_per_m2": 3.56, "asymmetry": 0.37}, "C14": {"Vzz_1e21_V_per_m2": 3.85, "asymmetry": 0.34}, "N1": {"Vzz_1e21_V_per_m2": -2.48, "asymmetry": 0.96, "isotope": "14N", "quadrupole_coupling_size_MHz": 1.23, "highest_NQR_line_MHz": 1.21}, "N2": {"Vzz_1e21_V_per_m2": -5.65, "asymmetry": 0.35, "isotope": "14N", "quadrupole_coupling_size_MHz": 2.79, "highest_NQR_line_MHz": 2.34}, "N3": {"Vzz_1e21_V_per_m2": -8.82, "asymmetry": 0.79, "isotope": "14N", "quadrupole_coupling_size_MHz": 4.36, "highest_NQR_line_MHz": 4.13}, "N4": {"Vzz_1e21_V_per_m2": 7.97, "asymmetry": 0.39, "isotope": "14N", "quadrupole_coupling_size_MHz": 3.94, "highest_NQR_line_MHz": 3.33}, "N5": {"Vzz_1e21_V_per_m2": -5.9, "asymmetry": 0.28, "isotope": "14N", "quadrupole_coupling_size_MHz": 2.92, "highest_NQR_line_MHz": 2.39}, "N6": {"Vzz_1e21_V_per_m2": -6.1, "asymmetry": 0.62, "isotope": "14N", "quadrupole_coupling_size_MHz": 3.01, "highest_NQR_line_MHz": 2.73}, "N7": {"Vzz_1e21_V_per_m2": -5.77, "asymmetry": 0.6, "isotope": "14N", "quadrupole_coupling_size_MHz": 2.85, "highest_NQR_line_MHz": 2.57}, "N8": {"Vzz_1e21_V_per_m2": -9.16, "asymmetry": 0.73, "isotope": "14N", "quadrupole_coupling_size_MHz": 4.53, "highest_NQR_line_MHz": 4.23}, "N9": {"Vzz_1e21_V_per_m2": -4.18, "asymmetry": 0.58, "isotope": "14N", "quadrupole_coupling_size_MHz": 2.07, "highest_NQR_line_MHz": 1.85}, "H1": {"Vzz_1e21_V_per_m2": 2.86, "asymmetry": 0.08, "isotope": "2H", "quadrupole_coupling_size_MHz": 0.198, "highest_NQR_line_MHz": 0.152}, "H2": {"Vzz_1e21_V_per_m2": 2.91, "asymmetry": 0.07, "isotope": "2H", "quadrupole_coupling_size_MHz": 0.201, "highest_NQR_line_MHz": 0.154}, "H3": {"Vzz_1e21_V_per_m2": 2.87, "asymmetry": 0.06, "isotope": "2H", "quadrupole_coupling_size_MHz": 0.198, "highest_NQR_line_MHz": 0.152}, "H4": {"Vzz_1e21_V_per_m2": 2.83, "asymmetry": 0.07, "isotope": "2H", "quadrupole_coupling_size_MHz": 0.195, "highest_NQR_line_MHz": 0.15}, "H5": {"Vzz_1e21_V_per_m2": 2.86, "asymmetry": 0.07, "isotope": "2H", "quadrupole_coupling_size_MHz": 0.198, "highest_NQR_line_MHz": 0.152}, "H6": {"Vzz_1e21_V_per_m2": 2.81, "asymmetry": 0.07, "isotope": "2H", "quadrupole_coupling_size_MHz": 0.194, "highest_NQR_line_MHz": 0.149}, "H7": {"Vzz_1e21_V_per_m2": 2.77, "asymmetry": 0.08, "isotope": "2H", "quadrupole_coupling_size_MHz": 0.192, "highest_NQR_line_MHz": 0.148}, "H8": {"Vzz_1e21_V_per_m2": 2.76, "asymmetry": 0.07, "isotope": "2H", "quadrupole_coupling_size_MHz": 0.191, "highest_NQR_line_MHz": 0.146}, "H9": {"Vzz_1e21_V_per_m2": 2.7, "asymmetry": 0.08, "isotope": "2H", "quadrupole_coupling_size_MHz": 0.186, "highest_NQR_line_MHz": 0.144}, "H10": {"Vzz_1e21_V_per_m2": 2.7, "asymmetry": 0.05, "isotope": "2H", "quadrupole_coupling_size_MHz": 0.187, "highest_NQR_line_MHz": 0.142}, "H11": {"Vzz_1e21_V_per_m2": 2.64, "asymmetry": 0.08, "isotope": "2H", "quadrupole_coupling_size_MHz": 0.182, "highest_NQR_line_MHz": 0.14}, "H12": {"Vzz_1e21_V_per_m2": 2.65, "asymmetry": 0.04, "isotope": "2H", "quadrupole_coupling_size_MHz": 0.183, "highest_NQR_line_MHz": 0.139}}}, "ground_state": {"method": "r²SCAN+rVV10", "program": "dft", "energy_above_hull_meV_per_atom": 241, "magnetic_order": "ferromagnetic", "kind_of_order_is_decided_in_this_method": false}, "notes_on_the_results": {"notes": ["By Löwdin's projections, Co's d orbitals hold 7.24 electrons, and dxy + dx²−y² − (dxz + dyz)/2 − dz² is +0.45, with z along the axis of Vzz. These counts move charge from anions to cations, so they compare only between sites with like neighbours, and to about 0.03 electron. A positive imbalance makes Vzz more positive, but uneven p orbitals, which aren't counted, often outweigh it.", "Where the asymmetry is near 1, Vzz's sign and axis say little.", "The remaining notes are on the crystal's structure and ground state.", "The magnetic order is undecided, since the lowest states are too close to rank with confidence. The spins lie 8.2 Å or more apart and hardly couple, so they would be paramagnetic at all but the lowest temperatures."]}, "run_times": {"this_property": ["r²SCAN+rVV10 single point with electric field gradients (71 atoms, 64 k-points, spin-polarised): 3.1 min on 16 vCPUs (AMD EPYC).", "r²SCAN+rVV10 single point (71 atoms, 64 k-points, spin-polarised): 4.5 min on 16 vCPUs (AMD EPYC).", "Together these used 2.0 vCPU-hours."]}}